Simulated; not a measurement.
{"material": "amorphous Mg₀.₇Al₀.₃O₁.₁₅ on monolayer MoS₂", "family": "amorphous insulators on monolayer channels", "design": {"channel": "MoS2", "host": "Mg", "guest": "Al", "share": 0.3, "nitrogen": 0}, "what": "one periodic stack of amorphous Mg₀.₇Al₀.₃O₁.₁₅ and monolayer MoS₂, with two interfaces", "formula": "Al20Mg46Mo12H8O80S24", "method": "A stack is periodic, with one perfect trigonal prismatic sheet of 12 formula units between the two faces of a film of the insulator. The film was melted and quenched alone by the learned potential PET-MAD, with every mass set to 25 u, and four hydrogens on each face, which extra anions balance (two H₂O in an oxide). Restraints kept it within 21 Å, the anions apart, and each hydrogen on an anion near its face. That potential, with D3's dispersion, laid the sheet on the film and set the stack's height. Then r²SCAN+rVV10 relaxed its atoms for up to about eight steps at Γ, and r²SCAN at one other k-point lined up the sheet and the film's middle by the potentials at their atoms. The insulator's edges are medians over 6 cells of the glass alone, which PET-MAD quenched and r²SCAN relaxed. They are from PBE0 with 1/ε∞ of exact exchange, in one snapshot of PET-MAD's zero-point and 300 K vibrations. The sheet is cut from the 2H crystal, as r²SCAN+rVV10 relaxes that. Its edges are the free sheet's in HSE06, each moved as spin–orbit coupling moves r²SCAN's. The code is our DFT code, but for the crystal, the spin–orbit shifts and the glass's ε∞, which are VASP's.", "check_against_measurements": {"summary": "This method failed its check, against 20 barriers for holes by photoemission on MoS₂ and WS₂ of one or more layers. A change of insulator was 1.31 eV off (root mean square), where 0.5 was allowed and predicting no change gives 1.28. The values were 1.0 eV off, and the worst, one each of TiO₂ and ZnO, 2.5 eV. Three changes of channel on silica were 0.95 eV off, against 0.57. Six conduction edges by internal photoemission were from 0.4 eV too low to 1.4 eV too high. These figures are from before hydrogen was tethered to the anions in the melt. The channel's gap, which the barrier for electrons subtracts, is unchecked, as are the density, the permittivity and the bonds.", "properties": {}}, "caveats": ["The barriers rest on the dipoles of the film's faces, which the potential and the assumed amount of hydrogen set, and the standard errors leave that out. The potential feels no long-range field, and nothing keeps a film unpolarised. So a stack's barriers are for the film's middle, between faces whose own can differ by 2 eV. An insulator that is grown on a sheet may meet it quite differently, and its screening of the sheet's gap isn't included.", "A stack has a gap if r²SCAN gives it over 0.3 eV at its one k-point. The others are averaged in, and the mean is unsound if they are the majority.", "By our own rule, a cell is partly crystallised if its cations' strongest Bragg peak is over half a perfect crystal's. Glassy ones have 0.15 to 0.4 of it, and some lie between.", "The hybrid's gaps of these glasses can miss those of real films by about 2 eV either way. Silica's is 9.9 eV against a measured 8.9 (Afanas'ev and Stesmans, 2000).", "The quick quench leaves defects in some films, such as molecules of water, or silicon with under four anions."], "this_stack": {"electron_barrier_ev": 3.089, "hole_barrier_ev": 0.97, "r2scan_gap_at_one_k_point_ev": 1.242}, "mean_of_all_stacks": {"electron_barrier_ev": 3.014, "hole_barrier_ev": 1.044, "percent_with_a_gap": 100.0}, "partly_crystallised": false, "strongest_bragg_peak_of_the_cations": 0.328, "closest_pair_across_without_hydrogen": {"atoms": "S–O", "angstrom": 3.03}, "hydrogens_on_no_anion": 0, "oxygens_with_two_or_more_hydrogens": 1, "quench_ps": 15.0, "structure_from_learned_potential": {"lattice_angstrom": [[11.0, 0.0, 0.0], [-5.5, 9.526, 0.0], [0.0, 0.0, 25.975]], "sites_fractional": [["Mo", 0.2028, 0.6859, 0.0635], ["S", 0.8663, 0.3513, 0.0028], ["S", 0.867, 0.3501, 0.1227], ["Mo", 0.3673, 0.0179, 0.0631], ["S", 0.036, 0.6863, 0.0054], ["S", 0.0339, 0.6851, 0.1231], ["Mo", 0.2007, 0.184, 0.062], ["S", 0.8689, 0.8514, 0.0023], ["S", 0.8667, 0.8523, 0.1217], ["Mo", 0.3687, 0.5183, 0.0616], ["S", 0.0333, 0.184, 0.002], ["S", 0.0321, 0.1826, 0.1212], ["Mo", 0.5342, 0.8518, 0.0621], ["S", 0.2003, 0.5189, 0.0028], ["S", 0.2021, 0.5169, 0.1216], ["Mo", 0.5343, 0.3506, 0.0623], ["S", 0.201, 0.0168, 0.0029], ["S", 0.2013, 0.0196, 0.1228], ["Mo", 0.7012, 0.6844, 0.0616], ["S", 0.3681, 0.351, 0.0021], ["S", 0.3682, 0.3521, 0.1217], ["Mo", 0.8659, 0.0168, 0.0617], ["S", 0.5345, 0.6855, 0.0016], ["S", 0.5354, 0.6853, 0.121], ["Mo", 0.7001, 0.184, 0.0627], ["S", 0.3668, 0.8518, 0.0031], ["S", 0.3696, 0.8525, 0.1231], ["Mo", 0.8664, 0.5168, 0.0633], ["S", 0.5333, 0.1833, 0.0029], ["S", 0.5343, 0.1853, 0.1226], ["Mo", 0.0347, 0.8532, 0.0633], ["S", 0.7013, 0.5167, 0.0025], ["S", 0.6994, 0.5178, 0.1224], ["Mo", 0.0328, 0.3502, 0.0622], ["S", 0.6998, 0.0182, 0.0023], ["S", 0.7004, 0.0174, 0.122], ["Mg", 0.1299, 0.6712, 0.6572], ["O", 0.9622, 0.7261, 0.4244], ["Mg", 0.8958, 0.554, 0.4615], ["O", 0.5595, 0.9101, 0.8079], ["Mg", 0.8276, 0.0782, 0.3205], ["Mg", 0.4688, 0.4803, 0.5799], ["Al", 0.9931, 0.2637, 0.829], ["Mg", 0.2941, 0.7529, 0.4263], ["O", 0.4771, 0.6224, 0.6375], ["Al", 0.4088, 0.0656, 0.4108], ["O", 0.9107, 0.3233, 0.5627], ["Mg", 0.0916, 0.9087, 0.4548], ["Al", 0.2248, 0.543, 0.7689], ["Al", 0.3841, 0.132, 0.7671], ["Mg", 0.5245, 0.2472, 0.5801], ["O", 0.4927, 0.3566, 0.6351], ["Mg", 0.9067, 0.3549, 0.3556], ["Mg", 0.1186, 0.7849, 0.7841], ["O", 0.1893, 0.5695, 0.5983], ["Mg", 0.5861, 0.2893, 0.6908], ["Mg", 0.4466, 0.2885, 0.3272], ["Mg", 0.1126, 0.2672, 0.2953], ["Mg", 0.2968, 0.9411, 0.5205], ["Al", 0.0278, 0.5045, 0.5636], ["O", 0.5117, 0.5744, 0.3349], ["O", 0.2653, 0.2672, 0.3334], ["O", 0.4714, 0.0594, 0.5567], ["Mg", 0.0066, 0.1371, 0.6346], ["Al", 0.4884, 0.9662, 0.7607], ["O", 0.2324, 0.5958, 0.7038], ["O", 0.4062, 0.9331, 0.2745], ["O", 0.5748, 0.4279, 0.7437], ["Mg", 0.723, 0.3523, 0.7865], ["O", 0.2167, 0.757, 0.3544], ["O", 0.3758, 0.8146, 0.5083], ["O", 0.2693, 0.5566, 0.4279], ["O", 0.8244, 0.3874, 0.7131], ["Al", 0.9849, 0.9282, 0.5503], ["Al", 0.5351, 0.9498, 0.5345], ["O", 0.4342, 0.4492, 0.4287], ["O", 0.8061, 0.9527, 0.6493], ["Al", 0.4034, 0.3978, 0.7667], ["O", 0.6843, 0.0278, 0.4955], ["Mg", 0.2093, 0.4397, 0.6544], ["O", 0.1591, 0.0009, 0.5253], ["O", 0.5514, 0.9181, 0.7032], ["Mg", 0.0724, 0.4321, 0.4553], ["O", 0.4451, 0.6354, 0.2337], ["O", 0.3778, 0.1468, 0.698], ["O", 0.0928, 0.3911, 0.8759], ["O", 0.1681, 0.638, 0.808], ["Mg", 0.8608, 0.5886, 0.7262], ["Al", 0.8359, 0.6454, 0.6119], ["O", 0.6902, 0.6223, 0.5752], ["O", 0.4745, 0.6102, 0.5181], ["O", 0.3189, 0.3766, 0.706], ["O", 0.8803, 0.8407, 0.4974], ["O", 0.765, 0.7155, 0.2374], ["Al", 0.2661, 0.9032, 0.3141], ["Mg", 0.1302, 0.6022, 0.3071], ["Mg", 0.5701, 0.0533, 0.3196], ["O", 0.1808, 0.3448, 0.2244], ["O", 0.6329, 0.3812, 0.3594], ["O", 0.5673, 0.3861, 0.2606], ["O", 0.0015, 0.8544, 0.8151], ["Mg", 0.4047, 0.7418, 0.6685], ["O", 0.7293, 0.7663, 0.8413], ["Mg", 0.5569, 0.5272, 0.681], ["Mg", 0.6743, 0.3016, 0.4207], ["O", 0.9979, 0.2454, 0.3609], ["O", 0.6388, 0.9151, 0.3063], ["O", 0.3733, 0.6841, 0.8791], ["Mg", 0.2201, 0.9477, 0.6859], ["O", 0.6368, 0.2087, 0.6336], ["O", 0.7994, 0.1286, 0.74], ["O", 0.8578, 0.55, 0.7988], ["O", 0.9326, 0.5522, 0.6109], ["Mg", 0.1383, 0.0631, 0.3388], ["O", 0.0551, 0.5706, 0.5017], ["O", 0.7541, 0.2219, 0.3091], ["O", 0.9585, 0.8237, 0.6045], ["O", 0.3086, 0.8554, 0.6483], ["O", 0.8422, 0.2902, 0.827], ["Mg", 0.5374, 0.7263, 0.8287], ["Mg", 0.3173, 0.456, 0.3649], ["O", 0.9107, 0.0806, 0.8308], ["Mg", 0.7394, 0.3956, 0.297], ["O", 0.6832, 0.4767, 0.4712], ["O", 0.1251, 0.0652, 0.6694], ["Al", 0.7403, 0.9681, 0.7093], ["Mg", 0.6225, 0.7734, 0.3572], ["O", 0.3134, 0.9435, 0.7649], ["Mg", 0.8496, 0.6791, 0.8487], ["O", 0.0957, 0.88, 0.3045], ["Mg", 0.8389, 0.328, 0.632], ["Mg", 0.4888, 0.8212, 0.2552], ["O", 0.4771, 0.2162, 0.4457], ["O", 0.8055, 0.7488, 0.3455], ["O", 0.4171, 0.3156, 0.5329], ["Mg", 0.885, 0.1626, 0.5236], ["O", 0.9945, 0.3005, 0.6652], ["O", 0.2299, 0.2987, 0.6101], ["Al", 0.9257, 0.3014, 0.7261], ["O", 0.2768, 0.9262, 0.4436], ["Al", 0.4559, 0.6227, 0.4492], ["O", 0.3567, 0.0742, 0.3468], ["Mg", 0.9835, 0.5062, 0.8445], ["Mg", 0.851, 0.835, 0.4176], ["O", 0.8787, 0.3865, 0.4263], ["O", 0.9871, 0.0867, 0.5619], ["Mg", 0.7335, 0.0858, 0.8137], ["Mg", 0.9054, 0.8594, 0.2824], ["O", 0.0498, 0.76, 0.7078], ["O", 0.0496, 0.0224, 0.4077], ["O", 0.6487, 0.6997, 0.4322], ["O", 0.9821, 0.0592, 0.2921], ["Mg", 0.636, 0.5506, 0.3854], ["Mg", 0.6617, 0.7834, 0.61], ["Al", 0.2681, 0.5233, 0.2418], ["Mg", 0.697, 0.6622, 0.5015], ["Mg", 0.9738, 0.7091, 0.3515], ["Mg", 0.5768, 0.5845, 0.2646], ["O", 0.5607, 0.157, 0.7702], ["Mg", 0.3662, 0.6775, 0.5582], ["O", 0.0714, 0.3641, 0.7713], ["Al", 0.2975, 0.2387, 0.6639], ["Mg", 0.1995, 0.2025, 0.5423], ["O", 0.5755, 0.075, 0.3993], ["Mg", 0.93, 0.8685, 0.6827], ["O", 0.4989, 0.8014, 0.4163], ["O", 0.8204, 0.8896, 0.744], ["O", 0.7681, 0.6438, 0.6739], ["O", 0.3876, 0.547, 0.7882], ["O", 0.3415, 0.24, 0.7997], ["Al", 0.6391, 0.9723, 0.4305], ["Mg", 0.5058, 0.0048, 0.6327], ["Al", 0.8772, 0.909, 0.8091], ["O", 0.5432, 0.8661, 0.591], ["O", 0.0298, 0.2377, 0.4695], ["O", 0.9244, 0.5946, 0.8955], ["O", 0.1896, 0.6318, 0.2346], ["Al", 0.4925, 0.3674, 0.4717], ["O", 0.2071, 0.4801, 0.3064], ["O", 0.9334, 0.5263, 0.3194], ["O", 0.7972, 0.0004, 0.4017], ["Al", 0.9815, 0.1372, 0.4135], ["H", 0.1692, 0.2998, 0.1917], ["H", 0.7725, 0.7285, 0.2007], ["H", 0.5413, 0.347, 0.2265], ["H", 0.1694, 0.6665, 0.2039], ["H", 0.9624, 0.6252, 0.9292], ["H", 0.2997, 0.6835, 0.8563], ["H", 0.0822, 0.3645, 0.9116], ["H", 0.3239, 0.5911, 0.8939]]}, "structure_after_r2scan": {"lattice_angstrom": [[11.0, 0.0, 0.0], [-5.5, 9.526, 0.0], [0.0, 0.0, 25.975]], "sites_fractional": [["Mo", 0.2493, 0.698, 0.0594], ["S", 0.9136, 0.3648, 0.9983], ["S", 0.9145, 0.3638, 0.119], ["Mo", 0.4142, 0.0305, 0.0592], ["S", 0.0833, 0.6985, 0.0003], ["S", 0.0809, 0.6984, 0.119], ["Mo", 0.2481, 0.1974, 0.058], ["S", 0.9146, 0.8631, 0.9978], ["S", 0.9138, 0.8648, 0.1183], ["Mo", 0.415, 0.5309, 0.0585], ["S", 0.0809, 0.1976, 0.9978], ["S", 0.0793, 0.1952, 0.117], ["Mo", 0.5811, 0.864, 0.0583], ["S", 0.248, 0.5316, 0.9988], ["S", 0.2482, 0.5298, 0.1184], ["Mo", 0.581, 0.3641, 0.0588], ["S", 0.2484, 0.0305, 0.9984], ["S", 0.2478, 0.032, 0.119], ["Mo", 0.7477, 0.697, 0.0582], ["S", 0.4153, 0.3645, 0.9982], ["S", 0.4139, 0.364, 0.1188], ["Mo", 0.913, 0.0296, 0.0575], ["S", 0.5811, 0.6973, 0.9979], ["S", 0.5817, 0.6975, 0.1183], ["Mo", 0.7479, 0.1975, 0.0586], ["S", 0.4139, 0.8642, 0.9987], ["S", 0.4159, 0.8645, 0.1195], ["Mo", 0.9139, 0.5303, 0.059], ["S", 0.5804, 0.197, 0.9987], ["S", 0.5815, 0.1976, 0.119], ["Mo", 0.0815, 0.8656, 0.0589], ["S", 0.7474, 0.5296, 0.9986], ["S", 0.7473, 0.5307, 0.119], ["Mo", 0.0805, 0.3642, 0.0583], ["S", 0.7466, 0.0308, 0.9978], ["S", 0.748, 0.0304, 0.1183], ["Mg", 0.1173, 0.6689, 0.6588], ["O", 0.9503, 0.7223, 0.4237], ["Mg", 0.8841, 0.5521, 0.4622], ["O", 0.5458, 0.9059, 0.8119], ["Mg", 0.8164, 0.0749, 0.3207], ["Mg", 0.4563, 0.4772, 0.5808], ["Al", 0.9815, 0.2603, 0.8307], ["Mg", 0.2825, 0.749, 0.427], ["O", 0.4637, 0.6191, 0.6387], ["Al", 0.3968, 0.0614, 0.411], ["O", 0.8993, 0.3213, 0.5633], ["Mg", 0.0782, 0.9043, 0.4555], ["Al", 0.2117, 0.5397, 0.7702], ["Al", 0.3744, 0.13, 0.7695], ["Mg", 0.514, 0.246, 0.5812], ["O", 0.4788, 0.3521, 0.6364], ["Mg", 0.8951, 0.3514, 0.3558], ["Mg", 0.1077, 0.7844, 0.7856], ["O", 0.1769, 0.5672, 0.5995], ["Mg", 0.5734, 0.2872, 0.6916], ["Mg", 0.4351, 0.2856, 0.3281], ["Mg", 0.1016, 0.2641, 0.2952], ["Mg", 0.287, 0.9404, 0.5206], ["Al", 0.0157, 0.5028, 0.5645], ["O", 0.499, 0.5732, 0.3352], ["O", 0.2539, 0.2637, 0.3328], ["O", 0.4602, 0.0579, 0.5579], ["Mg", 0.9944, 0.1329, 0.6358], ["Al", 0.4758, 0.9612, 0.7637], ["O", 0.2195, 0.5921, 0.7053], ["O", 0.3939, 0.928, 0.2735], ["O", 0.5623, 0.4234, 0.7453], ["Mg", 0.71, 0.3476, 0.7879], ["O", 0.207, 0.7525, 0.3532], ["O", 0.365, 0.8134, 0.5092], ["O", 0.2571, 0.5528, 0.4283], ["O", 0.8132, 0.3845, 0.7156], ["Al", 0.9725, 0.9234, 0.5511], ["Al", 0.5241, 0.9478, 0.5358], ["O", 0.4227, 0.4457, 0.4288], ["O", 0.7941, 0.9499, 0.6523], ["Al", 0.3908, 0.3938, 0.7683], ["O", 0.6725, 0.025, 0.4962], ["Mg", 0.1977, 0.4368, 0.6552], ["O", 0.1471, 0.997, 0.5263], ["O", 0.5399, 0.9133, 0.7067], ["Mg", 0.0603, 0.4293, 0.4562], ["O", 0.44, 0.6335, 0.2317], ["O", 0.3668, 0.1446, 0.7008], ["O", 0.091, 0.3843, 0.8774], ["O", 0.154, 0.6342, 0.8091], ["Mg", 0.846, 0.5855, 0.7285], ["Al", 0.8228, 0.6421, 0.6133], ["O", 0.677, 0.6177, 0.5764], ["O", 0.4613, 0.6066, 0.5188], ["O", 0.3069, 0.3731, 0.7077], ["O", 0.8704, 0.8347, 0.4979], ["O", 0.7575, 0.7169, 0.2355], ["Al", 0.255, 0.8998, 0.3139], ["Mg", 0.1194, 0.5987, 0.3055], ["Mg", 0.5581, 0.0495, 0.32], ["O", 0.1758, 0.3426, 0.2232], ["O", 0.6217, 0.3782, 0.3596], ["O", 0.5579, 0.3868, 0.2608], ["O", 0.99, 0.8517, 0.8184], ["Mg", 0.3926, 0.7389, 0.6703], ["O", 0.7186, 0.7636, 0.8454], ["Mg", 0.5427, 0.5229, 0.6823], ["Mg", 0.662, 0.2993, 0.4218], ["O", 0.9867, 0.2418, 0.3608], ["O", 0.6274, 0.9112, 0.3071], ["O", 0.3575, 0.6688, 0.8815], ["Mg", 0.2089, 0.9453, 0.6882], ["O", 0.6256, 0.2065, 0.6353], ["O", 0.7889, 0.1263, 0.7432], ["O", 0.8409, 0.5446, 0.8018], ["O", 0.9195, 0.5491, 0.6122], ["Mg", 0.1275, 0.06, 0.3391], ["O", 0.0435, 0.5687, 0.5026], ["O", 0.7422, 0.2174, 0.3088], ["O", 0.9441, 0.8206, 0.606], ["O", 0.297, 0.8528, 0.6507], ["O", 0.8322, 0.2889, 0.8318], ["Mg", 0.5272, 0.722, 0.83], ["Mg", 0.3047, 0.452, 0.3658], ["O", 0.8981, 0.0773, 0.8344], ["Mg", 0.7269, 0.3904, 0.2973], ["O", 0.67, 0.4718, 0.4716], ["O", 0.1135, 0.0616, 0.6712], ["Al", 0.7292, 0.9656, 0.7123], ["Mg", 0.6115, 0.7717, 0.359], ["O", 0.3021, 0.9407, 0.7675], ["Mg", 0.8393, 0.6775, 0.8506], ["O", 0.085, 0.8769, 0.3036], ["Mg", 0.8275, 0.3251, 0.6326], ["Mg", 0.4771, 0.8143, 0.2583], ["O", 0.4627, 0.2122, 0.4456], ["O", 0.7928, 0.7439, 0.3444], ["O", 0.4051, 0.3123, 0.5338], ["Mg", 0.8739, 0.1599, 0.5245], ["O", 0.9824, 0.297, 0.6663], ["O", 0.2169, 0.294, 0.6117], ["Al", 0.9141, 0.2979, 0.7269], ["O", 0.2639, 0.9219, 0.4434], ["Al", 0.4439, 0.6191, 0.4498], ["O", 0.3456, 0.0698, 0.3466], ["Mg", 0.9704, 0.5043, 0.8447], ["Mg", 0.8393, 0.8298, 0.4178], ["O", 0.8672, 0.3852, 0.426], ["O", 0.9739, 0.0815, 0.5629], ["Mg", 0.72, 0.0842, 0.8169], ["Mg", 0.8954, 0.8571, 0.2825], ["O", 0.0365, 0.7573, 0.7103], ["O", 0.0369, 0.0185, 0.4075], ["O", 0.6376, 0.696, 0.4326], ["O", 0.9711, 0.057, 0.2907], ["Mg", 0.6233, 0.5463, 0.3862], ["Mg", 0.65, 0.7812, 0.6119], ["Al", 0.2636, 0.5198, 0.2421], ["Mg", 0.685, 0.6585, 0.5026], ["Mg", 0.9621, 0.7043, 0.3512], ["Mg", 0.573, 0.5867, 0.2664], ["O", 0.5496, 0.1516, 0.774], ["Mg", 0.3542, 0.6757, 0.5591], ["O", 0.0576, 0.3612, 0.7731], ["Al", 0.2849, 0.2348, 0.6655], ["Mg", 0.1877, 0.1981, 0.5439], ["O", 0.5637, 0.0716, 0.3995], ["Mg", 0.9181, 0.8658, 0.6843], ["O", 0.4872, 0.7981, 0.4172], ["O", 0.8076, 0.8856, 0.7473], ["O", 0.7546, 0.6398, 0.6754], ["O", 0.375, 0.5439, 0.7897], ["O", 0.3308, 0.2375, 0.8023], ["Al", 0.6268, 0.9692, 0.4314], ["Mg", 0.4934, 0.0025, 0.6339], ["Al", 0.8656, 0.9069, 0.8122], ["O", 0.5325, 0.865, 0.5925], ["O", 0.0171, 0.2342, 0.4698], ["O", 0.9276, 0.6038, 0.8987], ["O", 0.1799, 0.6226, 0.232], ["Al", 0.4789, 0.3629, 0.4724], ["O", 0.1976, 0.4772, 0.3055], ["O", 0.9225, 0.5222, 0.3179], ["O", 0.7843, 0.9966, 0.4019], ["Al", 0.9687, 0.1334, 0.4139], ["H", 0.1761, 0.295, 0.1925], ["H", 0.7625, 0.7294, 0.1988], ["H", 0.5299, 0.348, 0.2268], ["H", 0.1775, 0.6741, 0.2027], ["H", 0.0011, 0.6659, 0.9216], ["H", 0.2952, 0.6886, 0.8598], ["H", 0.0802, 0.3505, 0.9121], ["H", 0.2978, 0.5674, 0.8851]]}, "definitions": "The barrier for holes is the channel's valence edge less the insulator's, and that for electrons is the insulator's conduction edge less the channel's. By our own rule, the glass's valence edge passes over one filled level for every 20 anions, which in oxides usually puts it 0.2 to 0.7 eV under the highest, and with nitrogen can put it further. Its conduction edge passes over up to as many empty levels that are spread over fewer than ten atoms.", "run_times": ["r²SCAN and HSE06 on the channel in our DFT code, 2 runs (3 to 12 atoms): 8 to 30 s each on 16 vCPUs (AMD EPYC, Intel Xeon).", "melt, quench and vibrations of the glass with PET-MAD, 6 runs (129 atoms): 3,215 to 3,412 s each on 4 vCPUs (AMD EPYC).", "r²SCAN relaxation of the glass in our DFT code, 6 runs (129 atoms): 93 to 545 s each on 16 vCPUs (AMD EPYC, Intel Xeon).", "levels of the glass in our DFT code, once with HSE06 and twice with dielectric-dependent PBE0, 6 runs (129 atoms): 276 to 616 s each on 16 vCPUs (AMD EPYC, Intel Xeon).", "melt and quench of the film with PET-MAD, 16 runs (154 atoms): 995 to 3,412 s each on 4 vCPUs (AMD EPYC, Intel Xeon).", "relaxation of the sheet on the film with PET-MAD and D3, 16 runs (190 atoms): 307 to 845 s each on 4 vCPUs (AMD EPYC, Intel Xeon).", "r²SCAN+rVV10 relaxation of the stack in our DFT code, 16 runs (190 atoms): 71 to 178 s each on 16 vCPUs (AMD EPYC, Intel Xeon)."]}